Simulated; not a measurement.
{"formula": "Ce7FeBr12", "space_group": "R-3", "property": "a calculation that gave no result", "of": {"calculation": "the analysis of the band edges"}, "method": {"name": "the analysis of the band edges, for the crystal as relaxed in r²SCAN+rVV10", "program": "dft"}, "notes": ["The remaining notes are on the crystal's structure and ground state.", "r²SCAN leaves the 4f electron of trivalent Ce at the Fermi level, which can make an insulator a metal. A partly filled 4f shell has several states in r²SCAN, and a calculation can end in one that is up to 0.1 eV per atom above the lowest.", "Beside the open 4f shell of trivalent Ce, Eu or Yb, the gap in r²SCAN+rVV10 usually opens at the 4f levels, and was 4 to 8 times too narrow in our tests on five oxides.", "r²SCAN+rVV10 can choose the wrong magnetic order, or give one to a crystal that really has none.", "r²SCAN puts the magnetic metals Cr, Fe and Co too low in energy beside many of their compounds, so this crystal's energy above the hull may be too high."], "structure": {"cell": {"a": 15.012, "c": 10.377}, "sites": [["Ce", "3a", 0, 0, 0], ["Ce", "18f", 0.0422, 0.1631, 0.3452], ["Fe", "3b", 0, 0, 0.5], ["Br", "18f", 0.0217, 0.5875, 0.1607], ["Br", "18f", 0.0495, 0.1874, 0.8411]], "relaxed_in": "r²SCAN+rVV10", "starting_structure": "a calculated one from the Alexandria database"}, "ground_state": {"method": "r²SCAN+rVV10", "program": "dft", "energy_above_hull_meV_per_atom": 16, "magnetic_order": "antiferromagnetic", "kind_of_order_is_decided_in_this_method": false}, "notes_on_the_results": {"notes": ["The DFT code has no result, since this run didn't finish.", "The remaining notes are on the crystal's structure and ground state.", "Against the structure on which the magnetic orders were first compared, the lowest one's relaxation shifts atoms by up to 0.05 Å."]}, "run_times": {"this_calculation": ["r²SCAN+rVV10 single point with density of states, with its SCF unconverged, 3 runs (40 atoms, 168-point k-mesh for the density of states, spin-polarised): from 20 min (36 k-points) to 2.8 h (75 k-points) on 16 vCPUs, summing to 4.7 h.", "r²SCAN+rVV10 single point with density of states (40 atoms, 36 k-points, 168-point k-mesh for the density of states, spin-polarised): 77 min on 32 vCPUs (Intel Xeon).", "r²SCAN+rVV10 single point with density of states, out of memory (40 atoms, 75 k-points, 168-point k-mesh for the density of states, spin-polarised): 5 s on 32 vCPUs (Intel Xeon).", "Together these used 116 vCPU-hours."]}}